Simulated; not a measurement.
{"material": "perovskite BaZrO₃ with 1 Ca for Ba in 8 formula units, stress-free", "wanted": "its permittivity, soft modes and gap, as a capacitor's dielectric", "series": ["perovskite BaMO₃ with 1 Ca for Ba in 8 formula units, stress-free: M changes", "perovskite BaZrO₃ with n times 1 Ca for Ba, with its cations in a quasi-random order, stress-free: the share changes", "perovskite BaZrO₃ with 1 M for Ba in 8 formula units, stress-free: M changes"], "method": "Plane-wave PAW DFT in VASP 6.6.1 (a patched build, r10), at 0 K and without spin, in a neutral periodic cell, Ba₇CaZr₈O₂₄. It has a cutoff of 600 eV, mostly the GW potentials, a correction for Pulay stress, and 8 k-points, moved a quarter of a step off Γ. The learned potential PET-MAD searched for distortions from 34 shaken starts, and PBEsol relaxed its lowest 3 minima and went on from the lowest. Each functional relaxed the atoms and the lattice itself, and went on downhill wherever a vibration at Γ was unstable, alone or with a strain, whose stiffness was taken from the learned potential. So only distortions with this cell's period were tried. Force constants are by central differences: along all 117 directions in PBEsol, and along the soft and polar ones (24 in r²SCAN+rVV10 and 24 in the LDA) in the others, with PBEsol's between the rest. Optical permittivities and Born charges are by perturbation theory, which VASP doesn't have for meta-GGAs. So each permittivity that is labelled r²SCAN+rVV10 has that functional's structure and forces, but PBEsol's optical part and Born charges on that structure. For fields of 1 MV/cm, the atoms are relaxed at fixed strain under the field's forces on their zero-field Born charges, with the symmetry that the field leaves. Gaps are on a finer mesh through Γ. A hybrid's is for the r²SCAN+rVV10 structure, as PBEsol's gap there plus the hybrid's change from it on a coarse mesh. The dielectric-dependent hybrid is PBE0 with its share of exact exchange set to 1 over PBEsol's mean optical permittivity there.", "definitions": "Permittivities are relative and at fixed strain, for one domain with classical ions at 0 K, and have no part from moving walls, hopping defects or carriers. a, b and c are the conventional axes of the ideal perovskite structure, as this cell deforms them. Where it shears them, values along a, b and c are along the three perpendicular directions that lie nearest to them. A mean is a third of the trace. A numerical range is for every force constant being 0.1 eV/Å² stiffer or softer, and a permittivity is given as over a value where a direction that carries a dipole is too flat to resolve. The permittivity between two fields is the change in electric displacement over the change in field, each applied to the relaxed cell. An axis's soft mode is the lowest transverse vibration that gives at least a tenth of the ions' permittivity along it, or else the one that gives most. Where several give about a tenth, a slight change in the forces can change which that is. A negative frequency is an imaginary one. A polar distortion is one that allows a polarisation which the ions on their ideal sites wouldn't, and may be only a dopant's off-centring. Shifts are from the nearest ideal sites, less the anions' mean shift. Their polarisation has no part from the electrons, and includes that of the atoms that move around a dopant or vacancy, which isn't ferroelectricity. Space groups hold within 0.012 Å, and coordinations are Hoppe's effective ones. A cell's framework is the bonds of the cations on Zr's sites, up to 1.3 times each one's mean length. The cell counts as its phase while it keeps most of the ideal framework's bonds, gains few others, and keeps roughly its shape, so it may be tilted, distorted, or rebuilt around a dopant.", "known_errors": ["Against measurements, where the first method is judged by marks that were set beforehand. In these checks alone, a cell with any polar distortion counts as having a 1/ε of 0, since none of the measured crystals is ferroelectric.", "1/ε of zirconates, hafnates, scandates and like perovskites at room temperature, in r²SCAN+rVV10, PBEsol and the LDA: 22 values are off by a mean 10%, 13% and 11%, or with signs −2.5%, −8% and −2.3% (mark 20%). That passes.", "1/ε between undoped oxides or their axes, in r²SCAN+rVV10, PBEsol and the LDA: 20 changes are off by 23%, 24% and 26% of their mean size (mark 50%); the sign is right in 20, 20 and 20 of 20 (mark 80%). That passes. Scored again afterwards, with each polar cell's own permittivity: 20 changes are off by 24%, 26% and 26% of their mean size; the sign is right in 20, 19 and 20 of 20.", "1/ε with doping or alloying, in rutile, perovskites and MgO, where Al in rutile has only a sign, in r²SCAN+rVV10, PBEsol and the LDA: 7 changes are off by 132%, 122% and 136% of their mean size (mark 50%); the sign is right in 8, 5 and 7 of 10 (mark 80%). That misses. Scored again afterwards, with each polar cell's own permittivity: 7 changes are off by 62%, 72% and 63% of their mean size; the sign is right in 8, 6 and 7 of 10.", "The permittivity in a field has no check against measurements for such oxides.", "Undoped oxides' soft modes at room temperature, in r²SCAN+rVV10, PBEsol and the LDA: 11 values are off by a mean 17%, 27% and 15%, or with signs −14%, −27% and −9% (mark 15%). That misses.", "Undoped oxides' lattice constants at room temperature, in r²SCAN+rVV10, PBEsol and the LDA: 12 values are off by a mean 0.2%, 0.3% and 1.2%, or with signs −0.2%, −0.3% and −1.2% (mark 0.5%). That passes.", "Undoped oxides' optical permittivity, which for the first method is PBEsol's on its structure, in r²SCAN+rVV10, PBEsol and the LDA: 7 values are off by a mean 15%, 16% and 15%, or with signs 15%, 16% and 15% (mark 10%). That misses.", "Undoped oxides' gaps, mostly optical ones, in HSE06, the dielectric-dependent hybrid, r²SCAN+rVV10, PBEsol and the LDA: 18 values are off by a mean 8%, 6%, 29%, 42% and 40%, or with signs −2.6%, 3.0%, −29%, −42% and −40% (mark 10%); 11 changes are off by 38%, 20%, 38%, 48% and 43% of their mean size (mark 50%); the sign is right in 10, 11, 10, 9 and 10 of 11 (mark 80%). That passes.", "A ferroelectric cell's permittivity is that of one frozen domain. So a dopant or strain that makes it more polar can lower it here, and yet raise it at room temperature, by bringing the Curie point nearer. No such permittivity has a check against measurements.", "A finer k-mesh moved a soft mode's force constant by up to 0.1 eV/Å² in rutile, anatase and SrTiO₃, which is about 3% of a permittivity of 100, and 30% of one of 1,000. Equivalent axes can differ by as much. Four cases were repeated whole on finer meshes, which moved their gaps by under 1%.", "In the first 63 repeats in Quantum ESPRESSO, with other potentials, PBEsol's 1/ε differed by a median 3%. Soft crystals differed more: KTaO₃'s permittivity was about 330 here and 2,500 there, and BaO's 109 and 75.", "A doped cell is one arrangement, and not an average over them. So the arrangement, and the cell's shape, can decide the sign of a change, and of a trend with the share.", "The learned potential slightly favours polar forms. Of the first 135 cells that were searched again from another seed, two ended lower, by 1 and 4 meV per formula unit. "], "doubts": ["Some of these results are doubtful; see the notes after them."], "static_permittivity_along_a_b_c": {"r²SCAN+rVV10": [48.0, 40.9, 46.5], "PBEsol": [52.5, 45.1, 52.6]}, "mean_static_permittivity": {"r²SCAN+rVV10": 45.1, "PBEsol": 50.0}, "optical_permittivity_along_a_b_c": {"PBEsol on the r²SCAN+rVV10 structure": [4.87, 4.93, 4.88], "PBEsol": [4.87, 4.94, 4.88]}, "along c (the most polarisable axis in PBEsol)": {"static_permittivity's_numerical_range": {"r²SCAN+rVV10": [44.3, 50.6], "PBEsol": [49.6, 58.6]}, "permittivity_between_fields_of_±1_MV_per_cm": {"r²SCAN+rVV10": 47.0, "PBEsol": 52.6}, "polarisation_gained_in_each_field_uC_per_cm2": {"r²SCAN+rVV10": [4.07, 4.07], "PBEsol": [4.57, 4.57]}, "energy_stored_in_each_field_J_per_cm3": {"r²SCAN+rVV10": [2.04, 2.04], "PBEsol": [2.28, 2.28]}}, "its_share_of_the_ions'_permittivity": {"r²SCAN+rVV10": [0.14, 0.42, 0.29], "PBEsol": [0.16]}, "the_cell's_lowest_and_highest_optical_vibration_per_cm": {"PBEsol": [45, 786]}, "gap_eV": {"r²SCAN+rVV10": 3.81, "PBEsol": 3.31, "HSE06": 4.83, "dielectric-dependent hybrid": 5.16}, "dielectric-dependent_hybrid's_share_of_exact_exchange": 0.204, "space_group": {"r²SCAN+rVV10": "Pm, with a polar distortion", "PBEsol": "Pm, with a polar distortion", "LDA": "Pm, with a polar distortion"}, "a_b_c_A": {"r²SCAN+rVV10": [4.177, 4.191, 4.172], "PBEsol": [4.162, 4.18, 4.155]}, "angles_deg": {"r²SCAN+rVV10": [90.0, 90.0, 90.1], "PBEsol": [90.0, 90.0, 90.1]}, "volume_per_formula_unit_A3": {"r²SCAN+rVV10": 73.04, "PBEsol": 72.3}, "mean_polar_shift_of_Zr_along_a_b_c_A": {"r²SCAN+rVV10": [-0.039, 0.02, 0.0], "PBEsol": [-0.045, 0.024, 0.0]}, "polarisation_of_the_ions'_shifts_by_formal_charges_uC_per_cm2": {"r²SCAN+rVV10": 8.4, "PBEsol": 9.8}, "mean_angle_at_the_anions_that_join_octahedra_deg": {"r²SCAN+rVV10": 169.8, "PBEsol": 168.0}, "what_explains_them_in_r²SCAN+rVV10": {"by_element": {"Ba": {"mean_bond_A": 2.924, "shortest_bond_A": 2.734, "coordination": 11.2, "largest_shift_A": 0.08, "mean_PBEsol_born_charge_along_a_b_c_e": [2.7, 2.77, 2.7]}, "Ca": {"mean_bond_A": 2.561, "shortest_bond_A": 2.498, "coordination": 6.1, "largest_shift_A": 0.52, "mean_PBEsol_born_charge_along_a_b_c_e": [2.42, 2.67, 2.57]}, "Zr": {"mean_bond_A": 2.099, "shortest_bond_A": 2.07, "coordination": 6.0, "largest_shift_A": 0.06, "mean_PBEsol_born_charge_along_a_b_c_e": [6.01, 6.09, 6.05]}, "O": {"largest_shift_A": 0.35, "mean_PBEsol_born_charge_along_a_b_c_e": [-2.89, -2.95, -2.91]}}, "framework's_bonds": {"ideal": 48, "lost": 0, "new": 0}, "valence_edge": {"over_the_mean_potential_at_the_oxygen_cores_eV": 121.7, "elements'_shares": {"O": 0.99}}, "conduction_edge": {"over_the_mean_potential_at_the_oxygen_cores_eV": 125.51, "elements'_shares": {"Zr": 0.87, "O": 0.06, "Ba": 0.05}}}, "changes": {"from": "perovskite BaZrO₃, stress-free", "1000 over the mean static permittivity": {"r²SCAN+rVV10": 1.6, "PBEsol": 2.0, "methods_agree_on_the_sign": "yes"}, "the permittivity between fields of ±1 MV/cm along the most polarisable axis": {"r²SCAN+rVV10": -1.4, "PBEsol": -3.6, "methods_agree_on_the_sign": "yes"}, "the gap, in eV": {"r²SCAN+rVV10": 0.07, "PBEsol": 0.06, "HSE06": 0.08, "dielectric-dependent hybrid": 0.09, "methods_agree_on_the_sign": "yes"}}, "r²SCAN+rVV10_structure": {"cell_A": [[8.354, -0.009, 0.0], [-0.009, 8.382, 0.0], [0.0, 0.0, 8.344]], "fractional_positions": {"Ba": "0.9998 0.9999 0.0000; 0.0036 0.5068 0.0000; 0.0022 0.5030 0.5000; 0.4980 0.9982 0.0000; 0.4939 0.9977 0.5000; 0.4944 0.5028 0.0000; 0.4963 0.4979 0.5000", "Ca": "0.9480 0.0263 0.5000", "Zr": "0.2462 0.2470 0.2523; 0.2462 0.2470 0.7477; 0.2479 0.7520 0.2519; 0.2479 0.7520 0.7481; 0.7482 0.2519 0.2490; 0.7482 0.2519 0.7510; 0.7516 0.7523 0.2513; 0.7516 0.7523 0.7487", "O": "0.2216 0.2502 0.0000; 0.9994 0.2311 0.2885; 0.2621 0.9988 0.2449; 0.2803 0.2525 0.5000; 0.9994 0.2311 0.7115; 0.2621 0.9988 0.7551; 0.2730 0.7469 0.0000; 0.0016 0.7513 0.2252; 0.2438 0.4978 0.2491; 0.2341 0.7468 0.5000; 0.0016 0.7513 0.7748; 0.2438 0.4978 0.7509; 0.7798 0.2590 0.0000; 0.5010 0.2540 0.2271; 0.7505 0.0009 0.2449; 0.7311 0.2309 0.5000; 0.5010 0.2540 0.7729; 0.7505 0.0009 0.7551; 0.7322 0.7441 0.0000; 0.5027 0.7431 0.2713; 0.7586 0.5000 0.2650; 0.7842 0.7764 0.5000; 0.5027 0.7431 0.7287; 0.7586 0.5000 0.7350"}}, "notes_on_the_results": {"doubts": ["In r²SCAN+rVV10, PBEsol and the LDA the cell is polar, so its permittivity may be a frozen ferroelectric's, and far from that at room temperature."]}, "run_times": ["a search with the learned potential PET-MAD, 3 runs (20 to 40 atoms): 64 to 248 s each on 16 vCPUs (AMD EPYC, Intel Xeon).", "PBEsol relaxation in VASP, 4 runs (40 atoms): 365 to 728 s each on 32 vCPUs (AMD EPYC).", "PBEsol forces on displaced atoms in VASP, 8 runs (40 atoms): 1,474 to 2,670 s each on 32 vCPUs (AMD EPYC).", "r²SCAN+rVV10 relaxation in VASP, 2 runs (40 atoms): 1,137 to 1,514 s each on 32 vCPUs (AMD EPYC, Intel Xeon).", "PBEsol permittivity and Born charges by perturbation theory in VASP, 2 runs (40 atoms): 2,107 to 2,564 s each on 32 vCPUs (AMD EPYC, Intel Xeon).", "r²SCAN+rVV10 forces on displaced atoms in VASP, 7 runs (40 atoms): 778 to 1,464 s each on 32 vCPUs (AMD EPYC, Intel Xeon).", "r²SCAN+rVV10 relaxation under constant forces in VASP, 2 runs (40 atoms): 974 to 1,638 s each on 32 vCPUs (AMD EPYC).", "r²SCAN+rVV10 levels on a fine mesh in VASP (40 atoms): 1,312 s on 32 vCPUs (AMD EPYC).", "PBEsol relaxation under constant forces in VASP (40 atoms): 455 s on 32 vCPUs (AMD EPYC).", "PBEsol levels on a fine mesh in VASP, 2 runs (40 atoms): 507 to 813 s each on 32 vCPUs (AMD EPYC).", "LDA relaxation in VASP (40 atoms): 573 s on 32 vCPUs (AMD EPYC).", "LDA forces on displaced atoms in VASP, 4 runs (40 atoms): 217 to 1,477 s each on 32 vCPUs (AMD EPYC).", "LDA permittivity and Born charges by perturbation theory in VASP (40 atoms): 2,696 s on 32 vCPUs (AMD EPYC).", "LDA relaxation under constant forces in VASP (40 atoms): 708 s on 32 vCPUs (AMD EPYC).", "LDA levels on a fine mesh in VASP (40 atoms): 624 s on 32 vCPUs (AMD EPYC).", "HSE06 single point in VASP, 3 runs (20 to 40 atoms): 317 to 621 s each on 32 vCPUs (AMD EPYC, Intel Xeon).", "dielectric-dependent hybrid single point in VASP (40 atoms): 879 s on 32 vCPUs (AMD EPYC).", "PBEsol relaxation in VASP, 6 runs (20 atoms): 86 to 1,376 s each on 16 vCPUs (AMD EPYC, Intel Xeon).", "PBEsol forces on displaced atoms in VASP, 3 runs (20 atoms): 560 to 1,087 s each on 16 vCPUs (AMD EPYC).", "r²SCAN+rVV10 relaxation in VASP, 3 runs (20 atoms): 686 to 1,271 s each on 16 vCPUs (AMD EPYC, Intel Xeon).", "PBEsol permittivity and Born charges by perturbation theory in VASP, 2 runs (20 atoms): 764 to 784 s each on 16 vCPUs (AMD EPYC).", "r²SCAN+rVV10 forces on displaced atoms in VASP, 4 runs (20 atoms): 710 to 1,099 s each on 16 vCPUs (AMD EPYC).", "LDA relaxation in VASP, 2 runs (20 atoms): 154 to 296 s each on 16 vCPUs (AMD EPYC).", "LDA forces on displaced atoms in VASP, 2 runs (20 atoms): 442 to 508 s each on 16 vCPUs (AMD EPYC).", "PBEsol levels on a fine mesh in VASP, 2 runs (20 atoms): 126 to 147 s each on 16 vCPUs (AMD EPYC, Intel Xeon)."]}